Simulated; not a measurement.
{"formula": "TaV4Fe5", "space_group": "P4/mmm", "property": "electric field gradients and quadrupole couplings", "method": {"name": "r²SCAN", "program": "dft", "known_error": "In our tests on 74 crystals, none a known magnet or with a U, 83 quadrupole couplings lay typically 10% from the measured ones, but small ones can be far off, and in four salts with nearly degenerate d orbitals Fe's Mössbauer splittings were mostly 1.6 to 3 times too large."}, "notes": ["The gradients are for atoms at rest. Vzz is the tensor's principal value of largest size. A coupling is the size of eQVzz/h, for the isotope's tabulated quadrupole moment Q (Stone, IAEA, INDC(NDS)-0833, 2021). A site's number counts its element's sites in the structure's order.", "Spin–orbit coupling is left out, which can move the gradients at and beside Ta. In our tests it moved some heavy elements' by next to nothing, and Bi's in Bi₂Se₃ by over half.", "The gradients are those of the magnetic state, whose order, uneven filling of the orbitals or slight distortion can give a site a gradient or an asymmetry that the structure's symmetry forbids. Where it makes a site's atoms differ, the largest is given. An NQR line leaves out the hyperfine field of that order, which would split it.", "The remaining notes are on the crystal's structure and ground state.", "r²SCAN puts the magnetic metals Cr, Fe and Co too low in energy beside many of their compounds, so one that has been made can seem unstable, most of all where that element is among its competing phases.", "r²SCAN can give a metal moments that are too large, or that the real one lacks, and can choose the wrong order."], "caution": "Some of these results are doubtful; see the notes after them.", "values": {"sites": {"Ta": {"Vzz_1e21_V_per_m2": 2.24, "asymmetry": 0.0, "isotope": "181Ta", "quadrupole_coupling_size_MHz": 172, "highest_NQR_line_MHz": 36.8}, "V1": {"Vzz_1e21_V_per_m2": 0.0}, "V2": {"Vzz_1e21_V_per_m2": -0.02}, "Fe1": {"Vzz_1e21_V_per_m2": null}, "Fe2": {"Vzz_1e21_V_per_m2": -0.25, "asymmetry": 0.0}, "Fe3": {"Vzz_1e21_V_per_m2": -0.58, "asymmetry": 0.0}}}, "structure": {"cell": {"a": 2.947, "c": 14.966}, "sites": [["Ta", "1a", 0, 0, 0], ["V", "2g", 0, 0, 0.2056], ["V", "2g", 0, 0, 0.4019], ["Fe", "1d", 0.5, 0.5, 0.5], ["Fe", "2h", 0.5, 0.5, 0.1132], ["Fe", "2h", 0.5, 0.5, 0.3045]], "relaxed_in": "r²SCAN", "starting_structure": "a calculated one from the Alexandria database"}, "ground_state": {"method": "r²SCAN", "program": "dft", "energy_above_hull_meV_per_atom": 87, "magnetic_order": "ferrimagnetic"}, "notes_on_the_results": {"notes": ["In 10²¹ V/m², Vzz comes out as +0.1 (asymmetry 0.00) at Fe1. That isn't given as a value, since it changes much with the k-points.", "At V2, a coarser mesh of k-points changes the gradient by 24%.", "By Löwdin's projections, V2's d orbitals hold 3.95 electrons, and dxy + dx²−y² − (dxz + dyz)/2 − dz² is −0.01, with z along the axis of Vzz. These counts move charge from anions to cations, so they compare only between sites with like neighbours, and to about 0.03 electron. A positive imbalance makes Vzz more positive, but uneven p orbitals, which aren't counted, often outweigh it.", "At V1, Vzz is under 0.005 in size, and is counted as zero.", "At Ta, Fe2 and Fe3, a coarser mesh of k-points may change the gradient by up to a quarter, or by 0.04 × 10²¹ V/m² where it is small.", "At V2 the asymmetry comes out as 0.00, with Vzz along c, and 51V's coupling and highest NQR line as 0.027 and 0.006 MHz. Only Vzz is given as a value, and it shows only that the gradient is near zero, since in a metal so small a one may be mostly the k-mesh's noise."]}, "run_times": {"this_property": ["r²SCAN single point with electric field gradients, 2 runs (10 atoms, spin-polarised): 60 s (1,350 k-points) and 1.7 min (3,136 k-points) on 16 vCPUs (AMD EPYC).", "r²SCAN single point (10 atoms, 676 k-points, spin-polarised): 85 s on 4 vCPUs (AMD EPYC).", "Together these used 49 vCPU-minutes."]}}